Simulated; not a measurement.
{"formula": "ScHf2Al6", "space_group": "P6/mmm", "property": "electric field gradients and quadrupole couplings", "method": {"name": "r²SCAN", "program": "dft", "known_error": "In our tests on 74 crystals, 83 quadrupole couplings of various elements lay typically 10% from the measured ones, and within 25% four times in five, though small ones can be far off."}, "notes": ["The gradients are for atoms at rest. Vzz is the tensor's principal value of largest size. A coupling is the size of eQVzz/h, for the isotope's tabulated quadrupole moment Q (Stone, IAEA, INDC(NDS)-0833, 2021).", "Spin–orbit coupling is left out, which can move the gradients at and beside Hf. In our tests it moved some heavy elements' by next to nothing, and Bi's in Bi₂Se₃ by over half."], "caution": "Some of these results are doubtful; see the notes after them.", "values": {"sites": {"Sc": {"Vzz_1e21_V_per_m2": -3.56, "asymmetry": 0.0, "isotope": "45Sc", "quadrupole_coupling_size_MHz": 19.0, "highest_NQR_line_MHz": 4.06}, "Hf": {"Vzz_1e21_V_per_m2": -23.1, "asymmetry": 0.0, "isotope": "177Hf", "quadrupole_coupling_size_MHz": 1881, "highest_NQR_line_MHz": 403}, "Al": {"Vzz_1e21_V_per_m2": 1.72, "asymmetry": 0.04, "Vzz_axis": "along c", "isotope": "27Al", "quadrupole_coupling_size_MHz": 6.09, "highest_NQR_line_MHz": 1.83}}}, "structure": {"cell": {"a": 7.659, "c": 3.124}, "sites": [["Sc", "1a", 0, 0, 0], ["Hf", "2c", "1/3", "2/3", 0], ["Al", "6k", 0.3336, 0, 0.5]], "relaxed_in": "r²SCAN", "starting_structure": "a calculated one from the Alexandria database"}, "ground_state": {"method": "r²SCAN", "program": "dft", "energy_above_hull_meV_per_atom": 85, "magnetic_order": "none"}, "notes_on_the_results": {"notes": ["By Löwdin's projections, Al's p orbital along the axis of Vzz holds 0.75 electrons, and the two across it 0.80 each on average. These counts move charge from anions to cations, so they compare only between sites with like neighbours, and to about 0.03 electron. In our tests an imbalance of under 0.2 electron followed the gradient poorly.", "At Sc and Hf, a coarser mesh of k-points may change the gradient by up to a quarter, or by 0.04 × 10²¹ V/m² where it is small."]}, "run_times": {"this_property": ["r²SCAN single point with electric field gradients (9 atoms, 3,146 k-points): 11 s on 16 vCPUs (AMD EPYC).", "r²SCAN single point with electric field gradients (9 atoms, 1,620 k-points): 24 s on 4 vCPUs (AMD EPYC).", "r²SCAN single point (9 atoms, 784 k-points): 15 s on 4 vCPUs (AMD EPYC).", "Together these used 5.5 vCPU-minutes."]}}